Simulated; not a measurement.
{"formula": "LaY3In2", "space_group": "Pmc2_1", "property": "relaxed structure and formation energy", "method": {"name": "r²SCAN", "program": "dft", "known_error": "On alloys and other crystals with few anions or none in our tests, it missed measured formation enthalpies by 0.05 eV per atom and volumes by 1.5% on average. Its competing phases and elements may have used any of our builds. Put on one zero, their energies agreed within 0.13 meV per atom in nine of ten, but about one magnetic run in fifty ended in another state."}, "notes": ["A learned potential took the relaxation's first steps, and DFT finished it. No distortion of lower symmetry was looked for, except any that an order of spins or orbitals brings, so the crystal may be unstable against one.", "The hull is built from a list of measured and predicted phases of these elements, in the same method. Most of those were relaxed by a learned potential and then loosely by DFT, which in a few left the potential's cell as it was.", "In our tests the cohesive energies of 22 transition metals missed by 0.4 eV per atom on average, and a compound carries its elements' errors in proportion.", "The states at the Fermi level are averaged over about 0.1 eV.", "A label such as Y1 counts that element's sites, in the structure's order.", "The formation energy is relative to double hcp La, hcp Y (ferromagnetic in r²SCAN, unlike the real metal; the moments lower that metal by about 40 meV per Y atom) and tetragonal In.", "Our list of phases has no other structure of this formula, so none was compared.", "r²SCAN can give a metal moments that are too large, or that the real one lacks, and can choose the wrong order."], "caution": "Some of these results are doubtful; see the notes after them.", "values": {"formation_energy_eV_per_atom": -0.485, "energy_above_hull_meV_per_atom": 14, "cohesive_energy_eV_per_atom": 4.0, "band_gap_eV": 0.0, "states_at_fermi_level_per_eV_per_atom": 0.75, "unenhanced_sommerfeld_coefficient_mJ_per_K2_per_mol_of_atoms": 1.78, "density_g_per_cm3": 5.95, "volume_Å3_per_atom": 29.53, "magnetic_order": "ferromagnetic", "kind_of_order_is_decided_in_this_method": true, "net_moment_μB_per_formula_unit": 1.78, "dimensions_of_bonding": 3, "is_polar": true, "nearest_neighbours_Å": {"Y–In": 3.08, "La–La": 3.43}, "neighbours": {"La": "2 La at 3.43 Å, 6 In at 3.54 to 3.75 Å and 6 Y (3 at 3.59, 2 at 3.61 and 1 at 3.65 Å)", "Y1": "5 In at 3.08 to 3.49 Å, 4 Y (2 at 3.57 and 2 at 3.59 Å) and 2 La at 3.59 and 3.65 Å", "Y2": "5 In at 3.17 to 3.50 Å, 2 Y at 3.52 and 3.63 Å and 4 La (2 at 3.59 and 2 at 3.61 Å)", "Y3": "6 In at 3.42 to 3.66 Å and 8 Y at 3.43 to 3.63 Å", "In1": "9 Y at 3.08 to 3.62 Å and 2 La at 3.54 and 3.75 Å", "In2": "7 Y at 3.13 to 3.66 Å and 4 La (2 at 3.57 and 2 at 3.66 Å)"}, "lowest_mixture_of_other_formulas": [{"formula": "Y2In", "space_group": "P6_3/mmc", "share_of_atoms": 0.5, "formation_energy_eV_per_atom": -0.495, "structure_is_from": "the Materials Project"}, {"formula": "Y3In2", "space_group": "I4/mcm", "share_of_atoms": 0.278, "formation_energy_eV_per_atom": -0.592, "structure_is_by_analogy": true}, {"formula": "La3In", "space_group": "P6_3/mmc", "share_of_atoms": 0.222, "formation_energy_eV_per_atom": -0.392, "structure_is_by_analogy": true}], "energy_above_that_mixture_meV_per_atom": 14}, "structure": {"cell": {"a": 5.452, "b": 9.486, "c": 6.851}, "sites": [["La", "2a", 0, 0.01, 0], ["Y", "2a", 0, 0.3357, 0.2663], ["Y", "2b", 0.5, 0.1692, 0.7396], ["Y", "2b", 0.5, 0.4873, 0.0046], ["In", "2a", 0, 0.3397, 0.7563], ["In", "2b", 0.5, 0.1737, 0.2498]], "relaxed_in": "r²SCAN", "before_relaxation": {"source": "a calculated one from the Alexandria database", "space_group": "Pmc2_1", "cell": {"a": 5.292, "b": 9.972, "c": 6.772}, "sites": [["La", "2a", 0, 0.0372, 0], ["Y", "2a", 0, 0.324, 0.3528], ["Y", "2b", 0.5, 0.187, 0.7243], ["Y", "2b", 0.5, 0.4589, 0.0701], ["In", "2a", 0, 0.3604, 0.8245], ["In", "2b", 0.5, 0.1492, 0.2559]]}}, "notes_on_the_results": {"notes": ["The crystal's relaxation moved far from the starting structure.", "The La₃In in the mixture lies 6 meV per atom below a measured form, which is in space group Pm-3m (COD 1538828)."]}, "run_times": {"relaxation_and_ground_state": ["The learned potential PET-MAD, first guess at the structure, which DFT may not use (12 atoms): 8 s on 4 vCPUs (Intel Xeon).", "r²SCAN single point, 8 runs (12 atoms): from 24 s (90 k-points, light settings) to 89 s (90 k-points, spin-polarised, light settings) on 4 vCPUs (AMD EPYC), summing to 9.1 min.", "r²SCAN single point, 22 runs (spin-polarised): from 26 s to 2.8 min (both of those: 24 atoms, 48 k-points, light settings) on 16 vCPUs (AMD EPYC), summing to 24 min.", "r²SCAN relaxation (12 atoms, 108 k-points, spin-polarised, 10 steps): 2.5 min on 16 vCPUs (AMD EPYC).", "r²SCAN single point, 9 runs (spin-polarised, light settings): from 1.9 min (12 atoms, 90 k-points) to 14 min (24 atoms, 48 k-points) on 16 vCPUs (AMD EPYC), summing to 61 min.", "r²SCAN single point with band energies (12 atoms, 280 k-points, bands at 138 k-points, spin-polarised): 80 s on 16 vCPUs (AMD EPYC).", "Together these used 24 vCPU-hours."]}}